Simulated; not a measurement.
{"fragment": "Ir(acac)(CO)2", "formula": "IrC7H7O4", "covered_by": "O*, 12 in the cell, or 7.4 a nm²", "abbreviations": {"acac": "acetylacetonate, C5H7O2"}, "face": "Ir(111)", "about": "Part of a network of reactions for the thermal atomic layer deposition of Ir on itself. The slab was cut from the crystal at rev-vdW-DF2's lattice (a = 3.859 Å), and is 11.1 Å thick, with its lowest 67% of atoms held. In rev-vdW-DF2's tests of this slab with Cl, CO and an adatom, a finer k-mesh than the energies' moved an energy of adsorption by up to 0.02 eV (1.0%), a wider cell (where the site was the same) by 0.05 eV (2.3%), and more held layers by 0.06 eV (2.9%), where the percentages are of those energies' mean size.", "method": "Plane-wave PAW DFT in our DFT code. rev-vdW-DF2 made the structures and vibrations, from starts that learned potentials proposed, and r²SCAN+rVV10, optB88-vdW and RPBE are single points on those structures. optB88-vdW is close kin to rev-vdW-DF2, so their agreement shows little. RPBE has no dispersion, so it binds large fragments too weakly, to the slab and to each other. A star marks what is adsorbed. Energies are electronic, with no zero-point energy unless they say so. PET-MAD ran with D3 dispersion. The slab is Ir150, with its lowest 100 atoms held, in a cell of 1.61 nm² by 30 Å, with a dipole correction. Its k-mesh is 2×2 shifted for structures and 3×3 shifted for energies, which are extrapolated from a Gaussian smearing of 0.2 eV. Each energy had a search for lower electronic states. rev-vdW-DF2's also tested for a magnet, and the other methods have spin only where it found one. In a bond or a structure the slab's atoms are marked (s) and the layer's (l), and z is from the slab's highest atom under the layer alone. Atoms count as bonded within 1.22 times the sum of their covalent radii plus 0.1 Å, and hollows of different stacking aren't told apart. Wavenumbers are with the slab held still, so by the reduced mass the stretch of a bond to one of its atoms is too low, by up to about half where that atom is much the lighter. The layer is held still too, so the stretch of a heavy atom's bond to one of its light atoms can be several times too low. The layer's copies are spectators, and whatever the equation names is added to them. Every structure has that same count, which stay whole on the slab but are arranged anew, and its energy is taken against the layer alone, as its own search arranged it, which needn't be the lowest way. What is added can squeeze the spectators into the rest of a small cell, which can cost more than on a wide face at this coverage. Only a metal atom that is added, bare or in a complex, may bond to spectators, and not if one of its ligands is their like. Any other bond to one counts as another species, and so as another step. Whether such a layer would form, or last at a process's temperature, isn't tested here.", "the_layer_alone_in_rev-vdW-DF2": {"copies_by_their_bonds": {"O to 3 Ir": 12}}, "known_errors": ["Against 9 binding energies of H, O and small molecules on Ru, Rh and Ir, derived from measurements, the mean absolute error was 0.33 eV (29% of the mean size) in rev-vdW-DF2, 0.49 (43%) in r²SCAN+rVV10, 0.33 (29%) in optB88-vdW and 0.29 (25%) in RPBE. In rev-vdW-DF2, all of them were too strong. RPBE's error is mostly that of NH₃ and two alkanes, which it binds too weakly or not at all. In rev-vdW-DF2, 7 differences between them of over 0.2 eV (0.61 on average) were 25% off, and 100% had the right sign. So rev-vdW-DF2 missed our pass mark (0.2 eV and 25%, with differences under 50% off and 85% right in sign). Trends between faces are barely tested. No measured case had a halogen, a precursor or a large ligand, or was on Mo or a compound.", "In all 26 whole reactions that were checked against tabulated enthalpies (of metal halides, carbonyls and RuO₄), all four methods put the way from the gaseous precursor to the film too far uphill, by a mean 1.6 to 1.9 eV a molecule (47% to 57% of the mean size). Their spread doesn't show this error, and how it's shared among the steps is unknown.", "That check is of clean faces. Among spectators only two values were checked, water's binding among O on Ru and CO's barrier to burning among O on Rh (with 0.44 of a layer, against the measured 0.5), and the mean absolute error was 0.18 eV (20% of the mean size) in rev-vdW-DF2, 0.33 (37%) in r²SCAN+rVV10, 0.18 (21%) in optB88-vdW and 0.27 (30%) in RPBE. These are too few for a pass.", "A lower arrangement may exist. A fragment that is no step's reactant has seldom had such a start.", "Of 161 random states and tops on covered faces, a search twice as long from another seed found one lower by over 0.1 eV for 29 (18%), by 1.12 eV at most, and only a higher one for 25. It found one for 1 of the 2 that had none.", "In 14 random cases with no spin in the narrower cells, VASP's r²SCAN+rVV10 gave the saddles' heights over their two ends within 0.008 eV of this program's on average (1.0% of their mean size), and 0.04 eV at worst."], "search": "The learned potential PET-MAD relaxed 56 starts, and then 32 changes to the lowest. The starts brought the free molecule down onto the layer or into a hole in it, or took its poses from the clean face, so a lower form may lie behind a barrier. Another learned potential relaxed the lowest again. DFT relaxed 6 of the proposed structures. The given state is from one that was taken from the path of a step.", "reaction": "Ir(acac)(CO)2(g) → Ir(acac)(CO)2*", "its_energy_eV": {"covered": {"rev-vdW-DF2": -1.84, "r²SCAN+rVV10": -2.44, "optB88-vdW": -1.87, "RPBE": 0.41, "range": "2.85 eV, 174% of their mean size (0.60 eV without RPBE)", "signs": "differ, but only by RPBE's"}, "clean": {"rev-vdW-DF2": -2.99, "r²SCAN+rVV10": -3.57, "optB88-vdW": -3.0, "RPBE": -0.96}}, "rise_from_the_clean_face_eV": {"rev-vdW-DF2": 1.14, "r²SCAN+rVV10": 1.13, "optB88-vdW": 1.13, "RPBE": 1.38, "range": "0.25 eV, 21% of their mean size (0.01 eV without RPBE)", "signs": "agree"}, "entrance": "PET-MAD pressed the molecule through the layer onto the slab and lifted it off in several ways, and DFT relaxed only the highest point of the lowest one or two, with the height of its centre held and springs that keep its bonds from stretching far, which can raise it. A point whose layer then moved by over 0.8 Å is passed over, so the easiest way in may be lower. It lay 3.4 Å from the slab, and at -0.49 eV against the free molecule in rev-vdW-DF2. So no clear barrier over the gas was seen, but the potential may hide one further in.", "in_rev-vdW-DF2": {"bonded": "Ir to 3 Ir; C to 1 Ir (×2)", "bonded_on_the_clean_face": "Ir to 3 Ir; C to 1 Ir (×2)", "bonds_to_the_slab_Å": {"Ir1–Ir(s)": [2.58, 2.71, 2.74], "C16–Ir(s)": [1.98], "C18–Ir(s)": [1.98]}, "own_bonds_Å": {"C2–C6": 1.5, "Ir1–O7": 2.02, "C6–O7": 1.3, "C6–C8": 1.4, "C8–C10": 1.4, "C10–C11": 1.5, "Ir1–O15": 2.02, "C10–O15": 1.3, "Ir1–C16": 2.04, "C16–O17": 1.18, "Ir1–C18": 2.05, "C18–O19": 1.18}, "bader_charge_e": 0.08, "bader_charges_e": {"Ir1": 0.79, "C2": 0.02, "C6": 0.7, "O7": -1.05, "C8": -0.0, "C10": 0.71, "C11": 0.02, "O15": -1.04, "C16": 0.84, "O17": -1.05, "C18": 0.84, "O19": -1.05}, "work_function_eV": {"the_layer_alone": 6.26, "with_it": 5.38}, "wavenumbers_cm-1": "35 52 65 67 74 78 86 95 98 132 154 163 186 231 241 244 260 283 413 424 433 439 453 486 499 528 531 615 639 687 796 930 939 997 1007 1013 1017 1173 1268 1341 1342 1345 1396 1414 1422 1426 1504 1525 1830 1848 2934 2947 3012 3015 3059 3065 3120", "to_the_nearest_spectators_Å": ["H5–O(l) 2.38", "O17–O(l) 2.84", "O19–O(l) 2.93"], "structure_Å": "Ir1 0.00 0.00 2.12; C2 1.03 3.66 4.16; H3 0.00 3.83 4.53; H4 1.76 3.91 4.94; H5 1.19 4.32 3.30; C6 1.17 2.23 3.72; O7 0.15 1.79 3.05; C8 2.32 1.50 4.00; H9 3.12 2.01 4.54; C10 2.55 0.17 3.65; C11 3.85 -0.50 3.97; H12 4.51 -0.38 3.09; H13 3.71 -1.57 4.13; H14 4.34 -0.03 4.83; O15 1.70 -0.60 3.03; C16 -1.99 0.45 2.05; O17 -2.76 0.53 2.93; C18 -0.45 -2.00 2.08; O19 -0.66 -2.72 2.99; Ir(s) -1.70 0.57 0.09; Ir(s) -0.30 -1.83 0.11; Ir(s) 1.03 0.55 -0.18; O(l) 2.35 4.44 1.22; O(l) -4.41 2.09 1.22; O(l) -0.31 -5.04 1.24"}, "run_times": ["a search for a fragment's layers with the learned potential PET-MAD (179 atoms): 2,130 s on 16 vCPUs (AMD EPYC).", "anneals by molecular dynamics, and relaxations with a learned potential, and not DFT (162 atoms): 146 s on one shared H100.", "relaxations with a learned potential, and not DFT, 2 runs (162 to 181 atoms): 1 to 2 s each on one shared H100.", "rev-vdW-DF2 relaxation of a slab in our DFT code, 10 runs (162 to 181 atoms): 179 to 2,440 s each on 16 vCPUs (AMD EPYC, Intel Xeon).", "a run of our DFT code that needed more memory, 4 runs (162 to 181 atoms): 199 to 816 s each on 16 vCPUs (AMD EPYC, Intel Xeon).", "rev-vdW-DF2 single point on a slab in our DFT code, with a search for lower electronic states, 4 runs (162 to 181 atoms): 723 to 1,369 s each on 32 vCPUs (AMD EPYC, Intel Xeon).", "a search for a fragment's poses with the learned potential PET-MAD (169 atoms): 3,458 s on 16 vCPUs (AMD EPYC).", "a search for a fragment's poses among spectators with the learned potential PET-MAD (181 atoms): 2,029 s on 16 vCPUs (Intel Xeon).", "r²SCAN+rVV10 single point on a slab in our DFT code, with a search for lower electronic states, 4 runs (162 to 181 atoms): 582 to 2,384 s each on 16 vCPUs (AMD EPYC, Intel Xeon).", "optB88-vdW single point on a slab in our DFT code, with a search for lower electronic states, 4 runs (162 to 181 atoms): 267 to 507 s each on 16 vCPUs (AMD EPYC, Intel Xeon).", "RPBE single point on a slab in our DFT code, with a search for lower electronic states, 4 runs (162 to 181 atoms): 201 to 288 s each on 16 vCPUs (AMD EPYC, Intel Xeon).", "rev-vdW-DF2 single point on a slab in our DFT code, with a search for lower electronic states, 2 runs (162 atoms): 91 to 308 s each on 16 vCPUs (AMD EPYC, Intel Xeon).", "rev-vdW-DF2 force constants of an adsorbate by finite differences in our DFT code, 4 runs (181 atoms): 1,946 to 6,964 s each on 16 vCPUs (Intel Xeon).", "rev-vdW-DF2 relaxation with a molecule's height held in our DFT code, with the learned potential PET-MAD choosing the steps, 2 runs (181 atoms): 1,985 to 4,176 s each on 16 vCPUs (AMD EPYC).", "a run of our DFT code that needed more memory (181 atoms): 2,031 s on 32 vCPUs (Intel Xeon).", "rev-vdW-DF2 single point on a slab in our DFT code, with a search for lower electronic states (181 atoms): 2,124 s on 60 vCPUs (AMD EPYC)."]}